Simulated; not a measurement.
{"formula": "Na2TlTiBr6", "space_group": "P1", "property": "electric field gradients and quadrupole couplings", "method": {"name": "r²SCAN+U+rVV10 (U = 1.4 eV on Ti)", "program": "dft", "known_error": "In our tests on 74 crystals, none a known magnet or with a U, 83 quadrupole couplings lay typically 10% from the measured ones, but small ones can be far off, and in four salts with nearly degenerate d orbitals Fe's Mössbauer splittings were mostly 1.6 to 3 times too large."}, "notes": ["The gradients are for atoms at rest. Vzz is the tensor's principal value of largest size. A coupling is the size of eQVzz/h, for the isotope's tabulated quadrupole moment Q (Stone, IAEA, INDC(NDS)-0833, 2021). A site's number counts its element's sites in the structure's order.", "Spin–orbit coupling is left out, which can move the gradients at and beside Tl. In our tests it moved some heavy elements' by next to nothing, and Bi's in Bi₂Se₃ by over half.", "We haven't compared a gradient at Tl with measurement, so the known error doesn't cover it.", "The gradients are those of the magnetic state, whose order, uneven filling of the orbitals or slight distortion can give a site a gradient or an asymmetry that the structure's symmetry forbids. Where it makes a site's atoms differ, the largest is given. An NQR line leaves out the hyperfine field of that order, which would split it.", "The remaining notes are on the crystal's structure and ground state.", "In our tests on five chlorides and bromides, the gap in r²SCAN with a U was up to 1.5 eV too narrow.", "r²SCAN+U+rVV10 can choose the wrong magnetic order, or give one to a crystal that really has none.", "A U can give moments to a compound with one d electron that really has none, as it does the metal SrVO₃, and VO₂, whose ions really pair.", "With a U, an order of the d orbitals can distort a crystal far more than it really does."], "caution": "Some of these results are doubtful; see the notes after them.", "values": {"sites": {"Na1": {"Vzz_1e21_V_per_m2": 0.138, "asymmetry": 0.81, "isotope": "23Na", "quadrupole_coupling_size_MHz": 0.347, "highest_NQR_line_MHz": 0.191}, "Na2": {"Vzz_1e21_V_per_m2": 0.27, "asymmetry": 0.21, "isotope": "23Na", "quadrupole_coupling_size_MHz": 0.686, "highest_NQR_line_MHz": 0.346}, "Tl": {"Vzz_1e21_V_per_m2": 3.52, "asymmetry": 0.39}, "Ti": {"Vzz_1e21_V_per_m2": 8.57, "asymmetry": 0.07, "isotope": "49Ti", "quadrupole_coupling_size_MHz": 51.2, "highest_NQR_line_MHz": 11.0}, "Br1": {"Vzz_1e21_V_per_m2": 15.7, "asymmetry": 0.33, "Vzz_axis": "towards a neighbouring Ti", "isotope": "79Br", "quadrupole_coupling_size_MHz": 117, "highest_NQR_line_MHz": 59.6}, "Br2": {"Vzz_1e21_V_per_m2": 17.7, "asymmetry": 0.43, "Vzz_axis": "towards a neighbouring Ti", "isotope": "79Br", "quadrupole_coupling_size_MHz": 132, "highest_NQR_line_MHz": 67.9}, "Br3": {"Vzz_1e21_V_per_m2": 15.7, "asymmetry": 0.15, "Vzz_axis": "towards a neighbouring Ti", "isotope": "79Br", "quadrupole_coupling_size_MHz": 117, "highest_NQR_line_MHz": 58.7}, "Br4": {"Vzz_1e21_V_per_m2": 17.4, "asymmetry": 0.38, "Vzz_axis": "towards a neighbouring Ti", "isotope": "79Br", "quadrupole_coupling_size_MHz": 130, "highest_NQR_line_MHz": 66.4}, "Br5": {"Vzz_1e21_V_per_m2": 17.2, "asymmetry": 0.17, "Vzz_axis": "towards a neighbouring Ti", "isotope": "79Br", "quadrupole_coupling_size_MHz": 128, "highest_NQR_line_MHz": 64.3}, "Br6": {"Vzz_1e21_V_per_m2": 15.0, "asymmetry": 0.39, "Vzz_axis": "towards a neighbouring Ti", "isotope": "79Br", "quadrupole_coupling_size_MHz": 112, "highest_NQR_line_MHz": 57.3}}}, "structure": {"cell": {"a": 7.206, "b": 7.262, "c": 7.841, "alpha": 90.39, "beta": 117.07, "gamma": 119.55}, "sites": [["Na", "1a", 0, 0, 0], ["Na", "1a", 0.0436, 0.526, 0.5633], ["Tl", "1a", 0.4152, 0.707, 0.1254], ["Ti", "1a", 0.383, 0.1916, 0.5704], ["Br", "1a", 0.1784, 0.3721, 0.3289], ["Br", "1a", 0.2243, 0.262, 0.7877], ["Br", "1a", 0.5264, 0.1553, 0.3291], ["Br", "1a", 0.5277, 0.97, 0.789], ["Br", "1a", 0.8227, 0.5664, 0.7864], ["Br", "1a", 0.9579, 0.8083, 0.3286]], "relaxed_in": "r²SCAN+U+rVV10 (U = 1.4 eV on Ti)", "starting_structure": "a calculated one from the Alexandria database"}, "ground_state": {"method": "r²SCAN+U+rVV10", "program": "dft", "energy_above_hull_meV_per_atom": 42, "magnetic_order": "ferromagnetic", "kind_of_order_is_decided_in_this_method": false}, "notes_on_the_results": {"notes": ["By Löwdin's projections, Br2's p orbital along the axis of Vzz holds 1.74 electrons, and the two across it 1.90 each on average; Br4's p orbital along the axis of Vzz holds 1.74 electrons, and the two across it 1.90 each on average; Br5's p orbital along the axis of Vzz holds 1.75 electrons, and the two across it 1.91 each on average. These counts move charge from anions to cations, so they compare only between sites with like neighbours, and to about 0.03 electron. In our tests an imbalance of under 0.2 electron followed the gradient poorly.", "Where the asymmetry is near 1, Vzz's sign and axis say little.", "The remaining notes are on the crystal's structure and ground state.", "The crystal's relaxation began in space group R3 with 10 atoms in the primitive cell, and didn't keep that symmetry.", "The magnetic order is undecided, since the lowest states are too close to rank with confidence. The spins lie 7.2 Å or more apart and hardly couple, so they would be paramagnetic at all but the lowest temperatures.", "The gap depends on the order: in r²SCAN+U+rVV10 and on the same k-points, another state, with opposed spins and no net moment, has a gap that is 0.16 eV wider.", "The electrons with a U may settle in several states, and this is the lowest that a search found in this cell."]}, "run_times": {"this_property": ["r²SCAN+U+rVV10 single point with electric field gradients (10 atoms, 144 k-points, spin-polarised): 60 s on 16 vCPUs (Intel Xeon).", "r²SCAN+U+rVV10 single point (10 atoms, 144 k-points, spin-polarised): 1.8 min on 16 vCPUs (Intel Xeon).", "Together these used 45 vCPU-minutes."]}}